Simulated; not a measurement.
{"formula": "Ir3PdSn4", "space_group": "P2/m", "property": "Mössbauer parameters", "of": {"nucleus": "193Ir"}, "method": {"name": "r²SCAN", "program": "dft", "known_error": "These runs use's own PAW data, which differ from the ground state's."}, "notes": ["Spin–orbit coupling is left out, which can move the gradients at and beside Ir and Sn. In our tests it moved some heavy elements' by next to nothing, and Bi's in Bi₂Se₃ by over half."], "values": {"sites": {"Ir1": {"isomer_shift_mm_per_s": -0.11, "quadrupole_splitting_mm_per_s": -5.28, "Vzz_1e21_V_per_m2": -34.2, "asymmetry": 0.01, "Vzz_axis": "along a (towards a neighbouring Ir)"}, "Ir2": {"isomer_shift_mm_per_s": -0.35, "quadrupole_splitting_mm_per_s": -4.56, "Vzz_1e21_V_per_m2": -29.5, "asymmetry": 0.09, "Vzz_axis": "along a (towards a neighbouring Ir)"}, "Ir3": {"isomer_shift_mm_per_s": -0.17, "quadrupole_splitting_mm_per_s": -3.54, "Vzz_1e21_V_per_m2": -22.9, "asymmetry": 0.07, "Vzz_axis": "along a (towards a neighbouring Pd)"}}, "mean_isomer_shift_mm_per_s": -0.21}, "structure": {"cell": {"a": 5.619, "b": 4.014, "c": 6.955, "beta": 90.12}, "sites": [["Ir", "1a", 0, 0, 0], ["Ir", "1d", 0.5, 0, 0], ["Ir", "1f", 0, 0.5, 0.5], ["Pd", "1h", 0.5, 0.5, 0.5], ["Sn", "2m", 0.2406, 0, 0.6703], ["Sn", "2n", 0.2474, 0.5, 0.1639]], "relaxed_in": "r²SCAN", "starting_structure": "a guess, made by putting other elements into another crystal's structure, and relaxing or resizing it with learned potentials"}, "ground_state": {"method": "r²SCAN", "program": "dft", "energy_above_hull_meV_per_atom": 0, "magnetic_order": "none"}, "notes_on_the_results": {"notes": ["The parameters are for atoms at rest. Velocities are for the γ ray of 73 keV. The splitting has the sign of eQVzz, for the ground level's tabulated quadrupole moment Q of +751 mb (Stone, IAEA, INDC(NDS)-0833, 2021). A site's number counts its element's sites in the structure's order.", "By Löwdin's projections in the DFT code, Ir1's d orbitals hold 8.24 electrons, and dxy + dx²−y² − (dxz + dyz)/2 − dz² is +0.14, with z along the axis of Vzz; Ir2's d orbitals hold 8.21 electrons, and dxy + dx²−y² − (dxz + dyz)/2 − dz² is +0.16, with z along the axis of Vzz; Ir3's d orbitals hold 8.25 electrons, and dxy + dx²−y² − (dxz + dyz)/2 − dz² is +0.12, with z along the axis of Vzz. These counts move charge from anions to cations, so they compare only between sites with like neighbours, and to about 0.03 electron. A positive imbalance makes Vzz more positive, but uneven p orbitals, which aren't counted, often outweigh it.", "The isomer shift is against Ir metal, from the density at the nucleus by a straight line that is fitted to the measured shifts of 7 sites. So few sites make the known error itself unsure, and five of them are complex ions, which we calculated in salts of our own choice."]}, "run_times": {"this_property": ["r²SCAN single point with electric field gradients (8 atoms, 2,400 k-points): 71 s on 16 vCPUs (Intel Xeon).", "r²SCAN single point with electric field gradients on a coarser k-mesh as a check (8 atoms, 1,176 k-points): 2.4 min on 4 vCPUs (Intel Xeon).", "r²SCAN single point (8 atoms, 540 k-points): 13 s on 16 vCPUs (AMD EPYC).", "Together these used 32 vCPU-minutes."]}}